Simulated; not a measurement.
{"formula": "HgZn3S4", "space_group": "Pmn2_1", "property": "infrared spectrum", "method": {"name": "r²SCAN, from the harmonic vibrations at Γ and the Born charges", "program": "dft", "known_error": "In our tests of r²SCAN on 200 measured infrared and Raman lines of 41 crystals, half of the frequencies were within 1.6% and nine in ten within 7%, soft ones worst, but no intensity was compared with a measurement."}, "notes": ["By symmetry, the optical modes are 10A2, seen in Raman spectra alone; and 13A1 + 9B1 + 13B2, seen in both Raman and infrared spectra.", "Only a few kinds of bond are examined in naming a mode's motion, so it may also stretch others.", "The lines are at their harmonic, transverse frequencies. Stability away from Γ wasn't calculated. Intensities are areas, averaged over directions and for a mole of the formula as it's written. A relative one has the largest as 100, and is null where symmetry forbids the line. Brackets give the direction of the field that is absorbed. Only the main shares of the kinetic energy are given.", "The values leave out spin–orbit coupling.", "The remaining notes are on the crystal's structure and ground state.", "The gap in r²SCAN is typically 20 to 30% too narrow, by our tests."], "caution": "Some of these results are doubtful; see the notes after them.", "values": {"infrared_active_lines": 35, "strongest_line_cm-1": 245, "its_intensity_km_per_mol": 700, "total_intensity_km_per_mol": 2294, "highest_polar_longitudinal_frequency_cm-1": 340, "lines": [{"frequency_cm-1": 38, "symmetry": "A2", "relative_intensity": null, "raman_active": true, "kinetic_energy": "Hg 83%"}, {"frequency_cm-1": 40, "symmetry": "A1 (∥ c)", "relative_intensity": 0, "raman_active": true, "kinetic_energy": "Hg 84%"}, {"frequency_cm-1": 48, "symmetry": "B2 (∥ b)", "relative_intensity": 0, "raman_active": true, "kinetic_energy": "Hg 89%"}, {"frequency_cm-1": 55, "symmetry": "B1 (∥ a)", "relative_intensity": 0, "raman_active": true, "kinetic_energy": "Hg 49%, Zn 37%"}, {"frequency_cm-1": 64, "symmetry": "B2 (∥ b)", "relative_intensity": 1, "raman_active": true, "kinetic_energy": "Hg 52%, Zn 36%"}, {"frequency_cm-1": 64, "symmetry": "A1 (∥ c)", "relative_intensity": 2, "raman_active": true, "kinetic_energy": "Hg 53%, Zn 34%"}, {"frequency_cm-1": 67, "symmetry": "A2", "relative_intensity": null, "raman_active": true, "kinetic_energy": "Zn 75%, S 25%"}, {"frequency_cm-1": 81, "symmetry": "A1 (∥ c)", "relative_intensity": 0, "raman_active": true, "kinetic_energy": "Zn 72%, S 21%"}, {"frequency_cm-1": 90, "symmetry": "A2", "relative_intensity": null, "raman_active": true, "kinetic_energy": "Zn 81%, S 19%"}, {"frequency_cm-1": 93, "symmetry": "B1 (∥ a)", "relative_intensity": 0, "raman_active": true, "kinetic_energy": "Zn 82%, S 18%"}, {"frequency_cm-1": 94, "symmetry": "B2 (∥ b)", "relative_intensity": 0, "raman_active": true, "kinetic_energy": "Zn 81%, S 19%"}, {"frequency_cm-1": 102, "symmetry": "A2", "relative_intensity": null, "raman_active": true, "kinetic_energy": "Zn 83%"}, {"frequency_cm-1": 107, "symmetry": "B1 (∥ a)", "relative_intensity": 0, "raman_active": true, "kinetic_energy": "Zn 86%"}, {"frequency_cm-1": 110, "symmetry": "A1 (∥ c)", "relative_intensity": 0, "raman_active": true, "kinetic_energy": "Zn 88%"}, {"frequency_cm-1": 144, "symmetry": "A2", "relative_intensity": null, "raman_active": true, "kinetic_energy": "Zn 77%"}, {"frequency_cm-1": 152, "symmetry": "B2 (∥ b)", "relative_intensity": 0, "raman_active": true, "kinetic_energy": "Zn 82%"}, {"frequency_cm-1": 163, "symmetry": "B2 (∥ b)", "relative_intensity": 0, "raman_active": true, "kinetic_energy": "Zn 84%"}, {"frequency_cm-1": 167, "symmetry": "B1 (∥ a)", "relative_intensity": 2, "raman_active": true, "kinetic_energy": "Zn 82%"}, {"frequency_cm-1": 172, "symmetry": "A1 (∥ c)", "relative_intensity": 0, "raman_active": true, "kinetic_energy": "Zn 91%"}, {"frequency_cm-1": 176, "symmetry": "A1 (∥ c)", "relative_intensity": 0, "raman_active": true, "kinetic_energy": "Zn 87%"}, {"frequency_cm-1": 182, "symmetry": "B2 (∥ b)", "relative_intensity": 0, "raman_active": true, "kinetic_energy": "Zn 88%"}, {"frequency_cm-1": 242, "symmetry": "A2", "relative_intensity": null, "raman_active": true, "kinetic_energy": "S 89%"}, {"frequency_cm-1": 245, "symmetry": "A1 (∥ c)", "relative_intensity": 100, "raman_active": true, "kinetic_energy": "S 73%, Zn 24%", "motion": "stretches Zn–S"}, {"frequency_cm-1": 246, "symmetry": "B1 (∥ a)", "relative_intensity": 84, "raman_active": true, "kinetic_energy": "S 71%, Zn 27%", "motion": "stretches Zn–S"}, {"frequency_cm-1": 246, "symmetry": "B2 (∥ b)", "relative_intensity": 85, "raman_active": true, "kinetic_energy": "S 75%, Zn 23%"}, {"frequency_cm-1": 252, "symmetry": "A1 (∥ c)", "relative_intensity": 1, "raman_active": true, "kinetic_energy": "S 83%, Zn 15%"}, {"frequency_cm-1": 259, "symmetry": "B2 (∥ b)", "relative_intensity": 0, "raman_active": true, "kinetic_energy": "S 89%"}, {"frequency_cm-1": 272, "symmetry": "A2", "relative_intensity": null, "raman_active": true, "kinetic_energy": "S 75%, Zn 25%", "motion": "stretches Zn–S"}, {"frequency_cm-1": 275, "symmetry": "A1 (∥ c)", "relative_intensity": 0, "raman_active": true, "kinetic_energy": "S 97%"}, {"frequency_cm-1": 284, "symmetry": "B1 (∥ a)", "relative_intensity": 17, "raman_active": true, "kinetic_energy": "S 82%, Zn 18%", "motion": "stretches Zn–S"}, {"frequency_cm-1": 286, "symmetry": "B2 (∥ b)", "relative_intensity": 11, "raman_active": true, "kinetic_energy": "S 83%, Zn 17%", "motion": "stretches Zn–S"}, {"frequency_cm-1": 290, "symmetry": "B2 (∥ b)", "relative_intensity": 0, "raman_active": true, "kinetic_energy": "S 85%", "motion": "stretches Zn–S"}, {"frequency_cm-1": 294, "symmetry": "A2", "relative_intensity": null, "raman_active": true, "kinetic_energy": "S 81%, Zn 19%", "motion": "stretches Zn–S"}, {"frequency_cm-1": 295, "symmetry": "A1 (∥ c)", "relative_intensity": 5, "raman_active": true, "kinetic_energy": "S 84%, Zn 16%", "motion": "stretches Zn–S"}, {"frequency_cm-1": 297, "symmetry": "B1 (∥ a)", "relative_intensity": 1, "raman_active": true, "kinetic_energy": "S 97%", "motion": "stretches Zn–S"}, {"frequency_cm-1": 299, "symmetry": "B1 (∥ a)", "relative_intensity": 0, "raman_active": true, "kinetic_energy": "S 84%, Zn 16%", "motion": "stretches Zn–S"}, {"frequency_cm-1": 307, "symmetry": "A2", "relative_intensity": null, "raman_active": true, "kinetic_energy": "S 84%, Zn 16%", "motion": "stretches Zn–S"}, {"frequency_cm-1": 310, "symmetry": "A1 (∥ c)", "relative_intensity": 0, "raman_active": true, "kinetic_energy": "S 97%", "motion": "stretches Zn–S"}, {"frequency_cm-1": 316, "symmetry": "B2 (∥ b)", "relative_intensity": 0, "raman_active": true, "kinetic_energy": "S 91%", "motion": "stretches Zn–S"}, {"frequency_cm-1": 318, "symmetry": "A1 (∥ c)", "relative_intensity": 8, "raman_active": true, "kinetic_energy": "S 87%", "motion": "stretches Zn–S"}, {"frequency_cm-1": 320, "symmetry": "A2", "relative_intensity": null, "raman_active": true, "kinetic_energy": "S 90%", "motion": "stretches Zn–S"}, {"frequency_cm-1": 321, "symmetry": "B1 (∥ a)", "relative_intensity": 0, "raman_active": true, "kinetic_energy": "S 88%", "motion": "stretches Zn–S"}, {"frequency_cm-1": 327, "symmetry": "B2 (∥ b)", "relative_intensity": 4, "raman_active": true, "kinetic_energy": "S 91%", "motion": "stretches Zn–S"}, {"frequency_cm-1": 331, "symmetry": "A1 (∥ c)", "relative_intensity": 0, "raman_active": true, "kinetic_energy": "S 91%", "motion": "stretches Zn–S"}, {"frequency_cm-1": 333, "symmetry": "B2 (∥ b)", "relative_intensity": 2, "raman_active": true, "kinetic_energy": "S 93%", "motion": "stretches Zn–S"}]}, "structure": {"cell": {"a": 7.788, "b": 6.739, "c": 6.4}, "sites": [["Hg", "2a", 0, 0.1646, 0], ["Zn", "2a", 0, 0.8254, 0.495], ["Zn", "4b", 0.2494, 0.3358, 0.4933], ["S", "2a", 0, 0.1605, 0.3981], ["S", "2a", 0, 0.8086, 0.86], ["S", "4b", 0.2352, 0.657, 0.3584]], "relaxed_in": "r²SCAN", "starting_structure": "a calculated one from the Alexandria database"}, "ground_state": {"method": "r²SCAN", "program": "dft", "energy_above_hull_meV_per_atom": 16, "magnetic_order": "none"}, "notes_on_the_results": {"notes": ["The second strongest line, at 246 cm⁻¹, is 85% as strong as the strongest, so a small error could make them change places.", "The Born charges, as means over directions and each element's atoms, are 2.43 for Hg, 2.03 for Zn and −2.13 for S."]}, "run_times": {"this_property": ["r²SCAN DFPT Γ-point phonons, permittivity and Born charges with their ground state (16 atoms, 48 k-points, further k-points of its own for the field's response): 1.8 min on 16 vCPUs (AMD EPYC)."]}}